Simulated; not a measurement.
{"material": "amorphous Ta₅₀Nb₃₂W₁₈ oxide", "family": "optical oxide films and glasses", "design": {"base": "Ta", "second": "Nb", "second_percent": 32, "third": "W", "third_percent": 18, "fourth": null, "fourth_percent": 0}, "nominal_atomic_percent": {"Nb": 8.91, "O": 72.14, "Ta": 13.93, "W": 5.01}, "method": "One cell of this glass, which learned potentials quenched from the melt and DFT then relaxed. One cell's values scatter about the glass's. Springs kept the hot anions from pairing. So fast a quench leaves more disorder than a real glass has, and the composition may really crystallise or unmix. VASP then calculated the cells in r²SCAN+rVV10 at one k-point, without spin. A cell counts as relaxed if no force is over 0.15 eV/Å. A learned potential proposes how the ions follow a strain or a field, and directions in which it slides are pinned. That can leave one cell's modulus a fifth too high. The moduli are Voigt's averages, an upper bound. Neighbours are counted within 1.32 times the cation's usual distance to its three nearest anions, and their means are over the cations. The mean bond length averages each kind of bond's median. The formation energy is from the elements' crystals and molecules, whose runs had their own cutoff and k-meshes, with no correction. The electrons' responses are plain r²SCAN's. The spectrum is of independent electrons on a finer mesh, with the empty bands raised by HSE06's shift. Tauc's line is fitted where α is 30,000 to 200,000 per cm, and no gap is given where it ends well below the cells' lowest transitions. The index is at 633 nm, from ε∞ in a finite field, with that spectrum's dispersion.", "check_against_measurements": {"summary": "Against measurements on dense films and bulk glasses of oxides and oxynitrides, this method's mean error, and its root-mean-square error in a change, were: density 1% low and 5% (45 cases); Young's modulus 18% low and 21% (29 cases); index 1% high and 3% (34 cases); dielectric constant κ 3% low and 37% (76 cases); Tauc gap 13% low and 23% (31 cases, and 1 with no value). Over amorphous materials of all sorts, they were 1% high and 2% for 50 bond lengths, and 1% high and 13% for 53 coordination numbers. No formation energy or thermal conductivity was compared.", "properties": {"density": {"bar": "met", "least_change_taken_as_resolved": "12%"}, "Young's modulus": {"bar": "missed, with an error in a change of 21% (23% among films), against a bar of 11% and 64% for predicting no change", "least_change_taken_as_resolved": "26%"}, "refractive index": {"bar": "missed, with an error in a change of 4.1% among films, against a bar of 3.5% and 19% for predicting no change", "least_change_taken_as_resolved": "7%"}, "dielectric constant κ": {"bar": "missed, with an error in a change of 37% (45% among films), against a bar of 15% and 90% for predicting no change", "least_change_taken_as_resolved": "57%"}, "Tauc gap": {"bar": "missed, with an error in a change of 23%, against a bar of 9% and 39% for predicting no change", "least_change_taken_as_resolved": "26%"}, "mean bond length": {"bar": "missed, with an error in a change of 2.7% among films, against a bar of 2% and 22% for predicting no change", "least_change_taken_as_resolved": "4%"}, "mean coordination number": {"bar": "missed, with an error in a change of 13% (15% among films), against a bar of 10% and 69% for predicting no change", "least_change_taken_as_resolved": "17%"}}}, "atoms_in_the_cell": {"Nb": 9, "O": 75, "Ta": 15, "W": 5}, "density_g_per_cm3": 6.66, "youngs_modulus_gpa": 88.187, "mean_coordination": 5.69, "mean_bond_length_angstrom": 1.95, "formation_energy_ev_per_atom": -2.827, "bulk_modulus_gpa": 63.401, "shear_modulus_gpa": 34.769, "failures": [], "structure_from_the_learned_potential": {"cubic_cell_side_angstrom": 11.392, "positions_angstrom": {"Nb": [[9.437, 10.153, 2.185], [5.396, 7.966, 6.871], [4.033, 3.523, 8.252], [10.733, 2.498, 8.64], [1.659, 2.738, 0.709], [7.3, 8.277, 3.91], [11.194, 2.199, 5.528], [1.08, 5.623, 9.986], [0.761, 4.934, 3.415]], "O": [[4.01, 9.105, 10.458], [3.349, 0.338, 2.759], [0.122, 4.004, 4.952], [4.069, 6.74, 6.829], [5.42, 11.232, 8.505], [8.559, 6.588, 8.112], [9.67, 2.306, 6.943], [7.189, 2.748, 0.215], [0.293, 6.341, 8.315], [6.607, 6.509, 6.435], [3.614, 7.409, 1.169], [6.163, 0.694, 3.417], [2.416, 10.768, 8.836], [8.626, 0.608, 2.324], [6.165, 3.705, 7.768], [3.579, 1.728, 8.094], [1.509, 6.711, 2.829], [1.668, 8.659, 7.745], [5.371, 5.171, 4.328], [10.814, 11.384, 6.184], [8.849, 7.297, 10.778], [1.758, 4.404, 11.301], [7.47, 3.439, 3.29], [0.103, 4.032, 9.257], [4.563, 0.568, 5.84], [2.235, 7.166, 9.918], [9.705, 2.076, 4.354], [11.16, 0.432, 8.85], [9.816, 8.331, 1.603], [8.282, 11.379, 4.982], [7.238, 2.184, 5.73], [5.878, 10.1, 0.703], [10.322, 6.592, 5.962], [2.647, 4.642, 3.912], [9.806, 2.062, 10.36], [1.892, 9.563, 3.395], [4.256, 9.555, 7.108], [1.045, 0.796, 1.376], [6.231, 7.238, 2.796], [1.11, 1.72, 10.551], [7.685, 10.754, 10.231], [7.269, 5.058, 10.095], [5.573, 4.534, 1.579], [0.23, 9.643, 9.498], [5.225, 1.139, 0.813], [6.134, 7.425, 11.194], [1.103, 1.297, 4.391], [8.046, 6.401, 4.3], [5.993, 8.815, 5.142], [0.74, 3.482, 2.242], [4.842, 3.403, 10.119], [8.302, 10.405, 7.498], [10.939, 9.056, 6.692], [3.407, 2.756, 1.137], [7.598, 1.618, 8.534], [3.89, 4.08, 6.438], [8.385, 4.569, 6.215], [8.068, 5.867, 1.676], [8.96, 3.725, 8.686], [9.364, 9.164, 4.082], [2.077, 11.122, 6.461], [4.372, 9.36, 2.32], [3.764, 7.326, 4.278], [1.652, 10.009, 11.389], [10.981, 10.772, 3.054], [6.282, 8.018, 8.563], [2.719, 4.565, 8.851], [1.73, 6.36, 5.702], [0.698, 2.292, 7.214], [10.248, 10.809, 0.43], [10.6, 5.73, 2.621], [9.654, 4.575, 0.198], [8.326, 8.352, 6.032], [7.537, 9.62, 2.596], [11.362, 6.419, 11.229]], "Ta": [[1.428, 0.018, 3.065], [2.847, 8.004, 2.874], [3.714, 5.506, 5.183], [5.301, 3.021, 0.451], [9.763, 6.483, 1.061], [5.081, 11.266, 2.182], [0.63, 10.511, 7.58], [9.337, 10.112, 5.775], [8.584, 3.521, 10.601], [0.565, 7.262, 6.788], [7.945, 1.581, 3.772], [2.136, 9.055, 9.745], [6.761, 5.219, 2.941], [7.447, 6.843, 9.735], [0.312, 11.277, 10.814]], "W": [[7.735, 3.125, 7.136], [7.22, 11.264, 8.677], [4.944, 8.559, 0.496], [3.803, 11.353, 7.23], [8.478, 6.483, 6.271]]}}, "structure_relaxed_by_dft": {"cubic_cell_side_angstrom": 11.223, "positions_angstrom": {"Nb": [[9.566, 10.162, 2.013], [5.174, 7.688, 7.024], [4.07, 3.464, 8.106], [10.566, 2.438, 8.481], [1.696, 2.699, 0.781], [6.828, 8.444, 3.973], [10.979, 2.179, 5.367], [1.144, 5.496, 9.823], [0.712, 4.948, 3.418]], "O": [[4.192, 8.813, 10.358], [3.523, 0.353, 3.077], [0.018, 3.987, 4.936], [3.789, 6.517, 6.8], [5.382, 11.003, 8.538], [8.553, 6.571, 7.922], [9.449, 2.195, 6.778], [7.15, 2.528, 0.252], [0.354, 6.178, 8.065], [6.409, 6.306, 6.597], [3.707, 7.063, 1.221], [5.997, 1.477, 2.783], [2.223, 10.834, 8.699], [8.347, 0.36, 2.325], [6.09, 3.773, 7.676], [3.626, 1.65, 7.822], [1.401, 6.626, 2.586], [1.636, 8.522, 7.382], [5.274, 5.17, 4.219], [10.627, 11.221, 5.961], [8.844, 7.252, 10.594], [1.919, 4.337, 11.133], [7.56, 3.587, 3.286], [0.149, 3.94, 9.177], [4.767, 0.019, 5.849], [2.268, 7.07, 9.639], [9.573, 2.023, 4.083], [10.947, 0.37, 8.65], [9.725, 8.26, 1.629], [7.985, 0.156, 5.007], [7.011, 2.294, 5.558], [6.109, 9.7, 0.922], [10.069, 6.569, 5.689], [2.617, 4.487, 3.724], [9.675, 1.994, 10.174], [1.816, 9.392, 3.49], [3.916, 9.214, 7.736], [1.326, 0.709, 1.44], [6.033, 7.512, 2.56], [1.204, 1.691, 10.391], [7.706, 10.689, 10.236], [7.218, 4.912, 9.905], [5.558, 4.338, 1.536], [0.398, 9.391, 9.225], [4.98, 0.789, 0.479], [6.152, 7.066, 11.045], [1.18, 1.399, 4.364], [7.613, 6.449, 4.273], [5.541, 8.535, 5.403], [0.666, 3.485, 2.19], [4.767, 3.157, 10.015], [8.273, 10.289, 7.447], [10.674, 8.909, 6.447], [3.41, 2.657, 1.348], [7.42, 1.637, 8.417], [3.824, 3.92, 6.267], [8.284, 4.538, 6.071], [7.907, 5.967, 1.638], [8.887, 3.694, 8.514], [8.72, 9.244, 3.808], [2.149, 10.873, 6.266], [3.953, 9.364, 1.954], [3.635, 7.216, 4.179], [1.944, 9.794, 11.045], [10.892, 10.672, 3.093], [6.288, 7.974, 8.59], [2.775, 4.517, 8.696], [1.534, 6.156, 5.325], [0.682, 2.226, 7.077], [10.371, 10.696, 0.349], [10.334, 5.677, 2.71], [9.507, 4.472, 0.316], [8.007, 8.338, 5.899], [6.212, 10.095, 3.428], [0.041, 6.278, 11.079]], "Ta": [[1.666, 0.048, 3.159], [2.763, 7.885, 2.753], [3.6, 5.368, 5.043], [5.242, 2.703, 0.509], [9.659, 6.432, 1.068], [5.116, 11.052, 2.128], [0.605, 10.327, 7.359], [9.076, 10.027, 5.64], [8.458, 3.45, 10.486], [0.516, 7.138, 6.556], [7.721, 1.63, 3.705], [2.484, 8.904, 9.348], [6.661, 5.155, 2.844], [7.449, 6.721, 9.571], [0.625, 11.033, 10.461]], "W": [[7.634, 3.109, 7.024], [7.173, 11.089, 8.668], [5.051, 8.228, 0.631], [3.775, 11.095, 7.23], [8.272, 6.436, 6.096]]}}, "run_times": ["melt and quench on the learned potential PET-MAD-S 1.6 (with VASP's single points, to correct its pressure), 6 runs (97 to 104 atoms): 4,935 to 12,919 s each on 4 vCPUs (AMD EPYC, Intel Xeon).", "r²SCAN+rVV10 relaxation in VASP, 6 runs (97 to 104 atoms): 824 to 3,313 s each on 16 vCPUs (AMD EPYC).", "r²SCAN response to a field in VASP, 4 runs (97 to 104 atoms): 3,307 to 8,334 s each on 16 vCPUs (AMD EPYC, Intel Xeon).", "r²SCAN+rVV10 force constants in VASP, 4 runs (97 to 104 atoms): 633 to 1,012 s each on 16 vCPUs (AMD EPYC, Intel Xeon).", "r²SCAN+rVV10 elastic constants in VASP, 6 runs (97 to 104 atoms): 956 to 3,112 s each on 16 vCPUs (AMD EPYC, Intel Xeon).", "HSE06 levels in VASP, 4 runs (97 to 104 atoms): 291 to 607 s each on 16 vCPUs (AMD EPYC, Intel Xeon).", "r²SCAN optical spectrum in VASP, 4 runs (97 to 104 atoms): 896 to 1,514 s each on 16 vCPUs (AMD EPYC).", "r²SCAN response to a field in VASP (again, by damped steps, as the Born charges had missed their sum rule), 2 runs (97 to 104 atoms): 7,542 to 10,112 s each on 16 vCPUs (AMD EPYC)."]}